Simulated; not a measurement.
{"formula": "Sr2Pt4GeSb3", "space_group": "P-4m2", "property": "optical response and colour of a metal", "method": {"name": "r²SCAN", "program": "dft", "known_error": "In our tests on 21 metals, its reflectance near 633 nm missed the measured one by 4 percentage points in the median, but by 19 to 28 in copper, TiN and AuAl₂, and in an earlier test by 38 in VN."}, "notes": ["The spectrum is that of independent particles, without local fields or spin–orbit coupling. The free electrons' damping isn't calculated, but taken as 0.1 eV. The transitions between bands are smeared by 0.1 eV, and their lifetimes, which would smooth peaks and dips, are left out.", "A reflectance is a flat surface's at normal incidence, and the colour is that of its mirror reflection in daylight. They and ε are means over polarisations. The film is free-standing and has that mean ε, and the sunlight is AM1.5G. The sphere is far smaller than the wavelength, and a value for a range is a mean over photon energy.", "The lowest plasmon is taken as the first energy at which ε₁ rises through zero with an ε₂ under 2, or under 5 if that zero is sharp. The strongest peak of energy loss can lie far higher. Over 8 eV ε₁ often grazes zero, so the plasmon can be many eV wide, and another zero could have counted. Its energy hasn't been tested against measurement."], "values": {"unscreened_plasma_energy_of_free_electrons_eV": 4.47, "least_unscreened_plasma_energy_over_polarisations_eV": 3.15, "polarisation_of_plasmon_and_onset": "across c", "lowest_plasmon_eV": 13.94, "interband_onset_eV": null, "reflectance_percent": {"450 nm": 40, "550 nm": 50, "633 nm": 53, "650 nm": 53}, "permittivity_at_633_nm": {"ε1": -3.6, "ε2": 12}, "interband_ε2": {"0.5 eV": 57, "0.75 eV": 36, "1 eV": 26, "1.25 eV": 20, "1.5 eV": 17, "2 eV": 12, "3 eV": 6.5, "5 eV": 7.3}, "plasmonic_quality_−ε1/ε2_at_633_nm": 0.29, "colour_CIELAB": {"L*": 76, "a*": -1, "b*": 11, "C*": 11}, "sunlight_absorbed_by_an_opaque_piece_percent": 41, "daylight_through_a_10_nm_film_percent": 38, "width_of_hyperbolic_range_eV": 0.0, "absorption_of_a_small_sphere_in_water_um2_per_um3": {"400 to 700 nm": 26, "700 to 1350 nm": 7.0}, "mean_interband_ε2_from_800_to_2500_nm": 29}, "structure": {"cell": {"a": 4.632, "c": 10.468}, "sites": [["Sr", "2g", 0, 0.5, 0.2506], ["Pt", "1a", 0, 0, 0], ["Pt", "1b", 0.5, 0.5, 0], ["Pt", "2g", 0, 0.5, 0.6171], ["Ge", "1c", 0.5, 0.5, 0.5], ["Sb", "1d", 0, 0, 0.5], ["Sb", "2g", 0, 0.5, 0.87]], "relaxed_in": "r²SCAN", "starting_structure": "a calculated one from the Alexandria database"}, "ground_state": {"method": "r²SCAN", "program": "dft", "energy_above_hull_meV_per_atom": 19, "magnetic_order": "none"}, "notes_on_the_results": {"notes": ["The free electrons' plasma energy is 4.47 eV (5.0 across c and 3.2 along c). The plasmon is given for light polarised across c, where the crystal conducts best. That polarisation's ε₁ first rises through zero at 3.39 eV, but with an ε₂ of 7.1 that is too damped to count as a plasmon. The lowest zero that is sharp, or has little loss, is the plasmon at 13.94 eV.", "For light polarised across c, the ε₂ of the transitions between bands is already over 1 at 0.3 eV, the lowest energy that is looked at, so no onset is given. A clear window, in which it stays under 1 just above the plasmon, is looked for only where the plasmon lies under 5 eV.", "At 633 nm, by axis, ε is −1.5 + 13i across c and −7.8 + 12i along c. Depending on the polarisation, it reflects 49% across c and 62% along c, a contrast of 13 points.", "The absorption of a small sphere of it in water has no strong, clear peak between 0.5 and 5 eV. The sphere's plasmon needs ε₁ near −3.5 and a small ε₂.", "From 6.87 eV to 8 eV, the highest that is looked at, ε₁ is negative for one polarisation and positive for another, and that is the widest of several such stretches. But to count as hyperbolic it has to be larger in size than ε₂ in both, and no such range is 0.05 eV wide. Within that stretch it comes nearest at 7.76 eV, where ε is −1.2 + 5.7i across c and 1.1 + 5.6i along c."]}, "run_times": {"this_property": ["r²SCAN single point with independent-particle optics (10 atoms, 294 k-points, 147-point k-mesh for the optics, 172 bands, k·p interpolation between the k-points): 2.3 min on 4 vCPUs (AMD EPYC)."]}}